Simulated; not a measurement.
{"formula": "Sc6FeAs2", "space_group": "P-62m", "property": "surface energy and work function", "of": {"face": "(0 0 0 1)", "terminations": ["Sc3Fe, with Sc3As2 at 1.94 Å beneath it as cut", "Sc3As2, with Sc3Fe at 1.94 Å beneath it as cut"]}, "method": {"name": "r²SCAN on a slab", "program": "dft", "known_error": "In our r²SCAN tests on four faces of Fe and Ni, work functions were 0.25 to 1.0 eV too low, and Fe's mean surface energy matched measurement; other magnets' are untested."}, "notes": ["The slab was started in the crystal's magnetic order, and no other was tried at the face.", "The surface stress is rough: in our test on one face of a metal, it went from 0.8 to 1.9 N/m with the mesh and the thickness.", "The moments are sizes, for each element's outermost atoms, however deep those lie. Each is within a sphere whose radius is about 0.4 of its atom's shortest bond, so a change in that bond at the face changes the value by that alone.", "The cut breaks 19.4 Sc–Sc (3.22 to 3.23 Å), 12.9 Sc–As (2.95 Å) and 6.5 Sc–Fe (2.64 Å) bonds per nm², for the two new faces together.", "The slab's two sides differ, so its energy and stress are their means, and any pair of numbers is in the order of the terminations.", "The slab is bare and stoichiometric. A learned potential (PET-OMat) chose its cut and starting positions, from which r²SCAN relaxed it, with its middle held. A reconstruction may have been missed, and no other thickness was tried.", "The remaining notes are on the crystal's structure and ground state.", "r²SCAN puts the magnetic metals Cr, Fe and Co too low in energy beside many of their compounds, so one that has been made can seem unstable, most of all where that element is among its competing phases.", "r²SCAN can give a metal moments that are too large, or that the real one lacks, and can choose the wrong order."], "values": {"mean_surface_energy_J_per_m2": 1.33, "work_function_eV": [3.51, 3.16], "mean_tensile_surface_stress_averaged_over_directions_N_per_m": 1.6, "outer_atoms_move_out_from_slab_middle_A": [{"Sc": -0.06, "Fe": -0.09}, {"Sc": 0.06, "As": -0.14}], "moment_within_spheres_of_topmost_atoms_μB": [{"Fe": 2.26}, {"Fe": 2.35}], "their_moment_within_spheres_in_the_crystal_μB": [{"Fe": 2.25}, {"Fe": 2.25}]}, "structure": {"cell": {"a": 7.317, "c": 3.876}, "sites": [["Sc", "3f", 0.4022, 0, 0], ["Sc", "3g", 0.7546, 0, 0.5], ["Fe", "1a", 0, 0, 0], ["As", "2d", "1/3", "2/3", 0.5]], "relaxed_in": "r²SCAN", "starting_structure": "a calculated one, made by putting other elements into a structure from the Materials Project or the Crystallography Open Database and relaxing it with the learned potential PET-OMat", "slab": {"atoms": 27, "thickness_A": 11.6, "surface_cell": {"a": 7.32, "b": 7.32, "gamma": 120.0}}}, "ground_state": {"method": "r²SCAN", "program": "dft", "energy_above_hull_meV_per_atom": 23, "magnetic_order": "ferromagnetic"}, "run_times": {"this_property": ["The learned potential PET-OMat, first guess at the structure, which DFT may not use (9 atoms): 8 s on 4 vCPUs (AMD EPYC).", "The learned potential PET-OMat, screening and relaxations of candidate slabs, 3 runs (at most 96 atoms): from 31 s (1 face) to 3.6 min (10 faces) on 16 vCPUs (AMD EPYC), summing to 5.3 min.", "r²SCAN relaxation in a fixed cell (18 atoms, 50 k-points, spin-polarised, cell with vacuum, 7 steps): 19 min on 4 vCPUs (Intel Xeon Platinum 8375C).", "r²SCAN single point, 5 runs (spin-polarised): from 1.9 min (9 atoms, 1,088 k-points) to 7.7 min (9 atoms, 1,260 k-points) on 4 vCPUs, summing to 28 min.", "r²SCAN single point (27 atoms, 70 k-points, spin-polarised, cell with vacuum): 2.5 min on 16 vCPUs (AMD EPYC).", "r²SCAN relaxation in a fixed cell, 2 runs (27 atoms, spin-polarised, cell with vacuum): 60 s (25 k-points, 7 steps) and 2.7 min (30 k-points, 5 steps) on 16 vCPUs (AMD EPYC).", "Together these used 6.2 vCPU-hours.", "These runs were for 3 cuts of its faces together."]}}